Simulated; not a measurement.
{"formula": "MgTiN2", "space_group": "R-3m", "property": "point defect", "of": {"defect": "N vacancy"}, "method": {"name": "HSE06 supercell at one k-point, with the atoms held where r²SCAN left them after a search in PBEsol, and corrected for its size", "program": "VASP 6.6.1, with our DFT code for the band gap and the permittivities, and pydefect 0.10.1 for the correction", "known_error": "Seven anion vacancies' levels were 0.5 eV from measured ones on average."}, "caution": "Some of these results are doubtful; see the notes after them.", "structure": {"cell": {"a": 3.01, "c": 14.938}, "sites": [["Mg", "3a", 0, 0, 0], ["Ti", "3b", 0, 0, 0.5], ["N", "6c", 0, 0, 0.2431]], "relaxed_in": "r²SCAN", "starting_structure": "a calculated one from the Materials Project"}, "values": {"host_band_gap_eV": 1.29, "stable_charges": null, "transition_levels": [{"charges": "+3/+2", "above_valence_band_eV": 0.89, "below_conduction_band_eV": 0.4}, {"charges": "+2/+1", "above_valence_band_eV": null, "below_conduction_band_eV": null}, {"charges": "+1/0", "above_valence_band_eV": null, "below_conduction_band_eV": null}]}, "ground_state": {"method": "r²SCAN", "program": "our DFT code", "energy_above_hull_meV_per_atom": 0, "magnetic_order": "none"}, "notes_on_the_results": {"notes": ["By its imaginary polar vibration the perfect crystal would distort at 0 K, and these numbers are for the undistorted form.", "Charges from +3 to +1 were calculated, in a supercell of 80 atoms whose images lie 10.0 Å apart. There, at one mean-value k-point, away from Γ, VASP relaxed five defect structures with PBEsol, and then, with r²SCAN, the best at each charge that the defect held. A relaxation stops, often at its first step in the second functional, once it is predicted to gain under 4 meV more in the first or 8 meV in the second, and that gain is counted. One that runs out of steps may have up to 50 meV left. The size correction (after Kumagai and Oba) uses a static permittivity taken as 22 to over 200 by axis. In our DFT code's perturbation theory with r²SCAN a polar vibration is imaginary, at 51i cm⁻¹, so the crystal has no static permittivity of its own, and that vibration is taken as real and very soft.", "VASP then ran HSE06 on three of the defect's structures and on the perfect cell, with the atoms held. Those are the states that were stable in r²SCAN or might become so, and the hybrid hasn't tested any other charge. The valence-band top is the perfect cell's highest level, moved by r²SCAN's step from its k-point to the true top, and the gap of 1.3 eV is HSE06's by our DFT code.", "As the Fermi level rises through the gap, the defect's charge seems to go from +3 to +2, then +1, then 0. (+3/+2) lies 0.89 eV above the valence-band top and 0.40 eV below the conduction-band bottom. (+2/+1) isn't settled: at a charge of +1, a further electron may well be held like the one before it, but this method can't show by how much. (+1/0) isn't settled: at a charge of +1, a further electron may well be held like the one before it, but this method can't show by how much. It isn't known whether the defect can turn negative.", "Counting from the valence-band top, the study from r²SCAN's energies, in the same gap, has (+3/+2) at 0.80 eV; (+2/+1) not settled; (+1/0) not settled. Not all of that study's levels are settled.", "At a charge of +3, its 3 nearest Ti (at first 2.08 Å away) move about 0.25 Å outwards, and its 3 nearest Mg (at first 2.20 Å away) move about 0.15 Å outwards. At a charge of +2, with one unpaired electron and 40% of the atoms' spin on three Ti, its 3 nearest Ti (at first 2.08 Å away) move about 0.2 Å outwards, and its 3 nearest Mg (at first 2.20 Å away) move about 0.1 Å outwards.", "These further numbers aren't settled. By HSE06's own states, at +3, +2 and +1, (+2/+1) lies 0.02 eV inside the conduction band.", "The remaining notes are on the crystal's structure and ground state.", "Learned potentials relaxed some other structures of this formula and put them higher, and DFT didn't calculate them, so one may still be lower.", "At its size, the gap in r²SCAN is typically 20 to 40% too narrow, by our tests, and can be under half the real one."]}, "run_times": {"this_property": ["Our DFT code, r²SCAN single point (4 atoms, 256 k-points): 5 s on 4 vCPUs (AMD EPYC).", "Our DFT code, HSE06 single point (4 atoms, 392 k-points): 10 s on 16 vCPUs (AMD EPYC).", "Our DFT code, r²SCAN single point with band energies (4 atoms, 500 k-points, bands at 4 k-points): 4 s on 4 vCPUs (AMD EPYC).", "Our DFT code, r²SCAN DFPT Γ-point phonons, permittivity and Born charges with their ground state (4 atoms, 392 k-points, further k-points of its own for the field's response): 20 s on 4 vCPUs (AMD EPYC).", "pydefect, finite-size charge corrections, 11 runs: 2 to 4 s each on 4 vCPUs, summing to 31 s.", "Its runs, timed or not, include those on the perfect crystal, and the semilocal search for the defect's structures."]}}